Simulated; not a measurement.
{"formula": "LaPdO3", "space_group": "R-3c", "property": "relaxed structure and formation energy", "method": {"name": "r²SCAN", "program": "dft", "known_error": "On oxides and halides in our tests, it missed measured formation enthalpies by 0.07 eV per atom and volumes by 1% on average. Its competing phases and elements may have used any of our builds. Put on one zero, their energies agreed within 0.13 meV per atom in nine of ten, but about one magnetic run in fifty ended in another state."}, "notes": ["A learned potential took the relaxation's first steps, and DFT finished it. No distortion of lower symmetry was looked for, except any that an order of spins or orbitals brings, so the crystal may be unstable against one.", "The hull is built from a list of measured and predicted phases of these elements, in the same method. Most of those were relaxed by a learned potential and then loosely by DFT, which in a few left the potential's cell as it was.", "In our tests the cohesive energies of 22 transition metals missed by 0.4 eV per atom on average, and a compound carries its elements' errors in proportion.", "The states at the Fermi level are averaged over about 0.1 eV.", "The formation energy is relative to double hcp La, fcc Pd (ferromagnetic in r²SCAN, unlike the real metal; the moments lower that metal by about 10 meV per Pd atom) and O₂ molecules.", "Without a U, r²SCAN can turn an insulating oxide or halide with moments into a metal.", "r²SCAN can give a metal moments that are too large, or that the real one lacks, and can choose the wrong order."], "caution": "Some of these results are doubtful; see the notes after them.", "values": {"formation_energy_eV_per_atom": -2.129, "energy_above_hull_meV_per_atom": 62, "cohesive_energy_eV_per_atom": 5.44, "band_gap_eV": 0.0, "states_at_fermi_level_per_eV_per_atom": 0.3, "unenhanced_sommerfeld_coefficient_mJ_per_K2_per_mol_of_atoms": 0.72, "density_g_per_cm3": 7.58, "volume_Å3_per_atom": 12.85, "magnetic_order": "ferromagnetic", "kind_of_order_is_decided_in_this_method": false, "net_moment_μB_per_formula_unit": 0.27, "dimensions_of_bonding": 3, "is_polar": false, "nearest_neighbours_Å": {"Pd–O": 2.07, "La–O": 2.39}, "neighbours": {"La": "9 O (3 at 2.39 and 6 at 2.82 Å) [3 more O at 3.41 Å]", "Pd": "6 O at 2.07 Å [PdO₆ octahedron, angles 86 to 94°]", "O": "2 Pd at 2.07 Å (151° apart) and 3 La (1 at 2.39 and 2 at 2.82 Å)"}, "shortest_distances_of_other_pairs_Å": {"La–Pd": 3.32}, "lowest_mixture_of_other_formulas": [{"formula": "La2Pd2O7", "space_group": "Fd-3m", "share_of_atoms": 0.55, "formation_energy_eV_per_atom": -2.019, "structure_is_from": "Alexandria"}, {"formula": "La2Pd2O5", "space_group": "P4_2/m", "share_of_atoms": 0.45, "formation_energy_eV_per_atom": -2.401, "structure_is_from": "the Materials Project"}], "energy_above_that_mixture_meV_per_atom": 62}, "measured": ["Measured on LaPdO3 (Pnma): volume 12.86 Å³/atom (diffraction)."], "structure": {"cell": {"a": 5.794, "c": 13.262}, "sites": [["La", "6a", 0, 0, 0.25], ["Pd", "6b", 0, 0, 0], ["O", "18e", 0.4116, 0, 0.25]], "relaxed_in": "r²SCAN", "before_relaxation": {"source": "a calculated one from the Alexandria database", "space_group": "R-3c", "cell": {"a": 5.864, "c": 13.323}, "sites": [["La", "6a", 0, 0, 0.25], ["Pd", "6b", 0, 0, 0], ["O", "18e", 0.4051, 0, 0.25]]}}, "notes_on_the_results": {"notes": ["Through its 9 O, La shares faces with 2 Pd, edges with 6 La and 6 Pd, and corners with 6 La. Through its 6 O, Pd shares faces with 2 La, edges with 6 La, and corners with 6 Pd (Pd–O–Pd 151°).", "Another structure of this formula, a measured one (COD 4123966) in space group Pnma, lies 20 meV per atom below the crystal. That structure has a formation energy of −2.150 eV per atom and 13.0 Å³ per atom, and is listed with 20 atoms in its primitive cell. On its own mesh of k-points, that structure's gap is zero in r²SCAN.", "The relaxed crystal is itself among the listed phases, one built by analogy with a form of LaNiO₃.", "The magnetic order is undecided, since the lowest states are too close to rank with confidence."]}, "run_times": {"relaxation_and_ground_state": ["The learned potential PET-MAD, first guess at the structure, which DFT may not use (10 atoms): 13 s on 4 vCPUs (AMD EPYC).", "r²SCAN single point, 8 runs: from 8 s (10 atoms, 6×6×6 k-mesh, light settings) to 29 s (10 atoms, 9×9×9 k-mesh) on 4 vCPUs (Intel Xeon), summing to 2.5 min.", "r²SCAN single point, 5 runs (spin-polarised): from 8 s (20 atoms, 108 k-points, light settings) to 26 s (40 atoms, 64 k-points, light settings) on 16 vCPUs (AMD EPYC), summing to 63 s.", "r²SCAN relaxation, 2 runs (10 atoms, 7×7×7 k-mesh, spin-polarised, 5 steps): 11 to 12 s each on 16 vCPUs (AMD EPYC).", "r²SCAN single point with band energies (10 atoms, 9×9×9 k-mesh, bands at 189 k-points, spin-polarised): 15 s on 16 vCPUs (AMD EPYC).", "Together these used 38 vCPU-minutes."]}}